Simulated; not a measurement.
{"formula": "C12H10O16Tb2", "space_group": "P-1", "property": "Bader charges", "method": {"name": "r²SCAN+rVV10, with Bader's analysis of the density", "program": "our DFT code", "known_error": "In our tests on ten compounds of lanthanides with 4f in the core, our DFT code's charge on the lanthanide was 0.03 to 0.08 e higher than VASP's, and no other element's differed by more."}, "notes": ["Sites are numbered by element in the order of the structure's list, and are given only where an element's atoms differ by 0.05 e or more.", "A Bader charge is not an oxidation state: in a salt it's usually smaller, and in an alloy it also counts how the atoms share the space.", "Our own script averages the atoms' charges, and gives any maximum of the density on a bond between two like atoms of a non-metal or metalloid to those atoms.", "The remaining notes are on the crystal's structure and ground state.", "Tb is calculated as trivalent, with its 4f electrons held in the core, so their moment and levels are left out. Its PAW file is pslibrary's, regenerated with an added f projector that was set by agreement with VASP.", "Tb's filled 4f level can really lie above the anions' bands, and narrow the gap greatly.", "The gap in r²SCAN+rVV10 is usually too narrow, unless a real 4f level lies inside it."], "values": {"mean_charges_e": {"Tb": 2.35, "H": 0.53, "C": 0.87, "O": -1.28}, "charges_of_unlike_sites_e": {"H1": 0.65, "H2": 0.64, "H3": 0.64, "H4": 0.08, "H5": 0.63, "C1": 1.75, "C2": -0.01, "C3": -0.01, "C4": 1.74, "C5": -0.02, "C6": 1.76}, "mean_basin_volumes_Å3": {"Tb": 13.3, "H": 2.6, "C": 7.5, "O": 15.2}}, "structure": {"cell": {"a": 6.021, "b": 8.557, "c": 8.891, "alpha": 110.44, "beta": 111.49, "gamma": 90.73}, "sites": [["Tb", "2i", 0.194, 0.1465, 0.3134], ["H", "2i", 0.0155, 0.163, 0.6005], ["H", "2i", 0.1716, 0.7738, 0.5361], ["H", "2i", 0.2882, 0.8643, 0.9708], ["H", "2i", 0.2499, 0.518, 0.1703], ["H", "2i", 0.3133, 0.7759, 0.7888], ["C", "2i", 0.1808, 0.2068, 0.9353], ["C", "2i", 0.3521, 0.3558, 0.9697], ["C", "2i", 0.3627, 0.5104, 0.0975], ["C", "2i", 0.3871, 0.5355, 0.5097], ["C", "2i", 0.4918, 0.3446, 0.8715], ["C", "2i", 0.4925, 0.8198, 0.2585], ["O", "2i", 0.0228, 0.8229, 0.5107], ["O", "2i", 0.0413, 0.1227, 0.7783], ["O", "2i", 0.1796, 0.1732, 0.0611], ["O", "2i", 0.2017, 0.8188, 0.8434], ["O", "2i", 0.1907, 0.439, 0.4263], ["O", "2i", 0.4174, 0.9346, 0.2023], ["O", "2i", 0.46, 0.1703, 0.589], ["O", "2i", 0.4237, 0.6895, 0.6094]], "relaxed_in": "r²SCAN+rVV10", "starting_structure": "a measured one from the Crystallography Open Database"}, "ground_state": {"method": "r²SCAN+rVV10", "program": "our DFT code", "energy_above_hull_meV_per_atom": 86, "magnetic_order_without_4f_moments": "none"}, "run_times": {"this_property": ["Our DFT code, r²SCAN+rVV10 single point with Bader charges (40 atoms, 120 k-points): 34 s on 16 vCPUs (AMD EPYC)."]}}